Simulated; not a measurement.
{"film": "amorphous In–Ga oxide (In:Ga = 2:1)", "defect": "an oxygen vacancy", "method": "Plane-wave PAW DFT in VASP 6.6.1, with the potentials In_d, Ga_d_GW, Zn, O and H, at 450 eV, in a periodic amorphous cell of about 72 metal atoms, made self-consistent at the one k-point (¼, ¼, ¼). Each run begins with a rough one in PBEsol, which in a charged cell gives a BRMIX warning, as it starts from neutral atoms. Every run is a single point at a structure that r²SCAN relaxed in our DFT code, in a cell that a learned potential had quenched. A defect's structure is a minimum from a search about one site. It needn't be the lowest there, nor its charge the stable one. The cell has one defect for about 100 O, and a uniform background cancels any charge. Its O are matched to the perfect film's by the least movement, which also names any vacant site, and a distance from the defect is from the nearest of that site and its H. r²SCAN and LAK are meta-GGAs, and HSE06 is a screened hybrid. A quadrupole coupling, as NMR sees it, is C_Q = eQV_zz/h, where V_zz is the largest principal value in size of the electric field gradient at the nucleus, with the atoms at rest and no spin. η is that tensor's asymmetry, from 0 to 1, and near 1 the sign of C_Q means little. Q is 2.85783 for ²H, −25.58 for ¹⁷O, 772 for ¹¹⁵In, 107 for ⁷¹Ga and 122 for ⁶⁷Zn, in mb (Pyykkö, Mol. Phys. 116, 1328, 2018), the last good to 8%. The cores are frozen, so their polarisation is left out. The atoms described are any H, any hydroxyl's O, the nearest metal to any H on metal and, where electrons are trapped, the nearby metal or pair of metals whose spheres gain most s electrons in r²SCAN. Beside an H, those must also match the metals that hold the electrons in our DFT code. If that leaves no O or no metal, the most changed one is added, which is that within 4 Å whose 1s level the defect moves most, up or down. In, Ga and Zn count as bonded to O within 2.65, 2.35 and 2.5 Å, and to H within 2.45, 2.2 and 2.25, and H to O within 1.3.", "film's_making": "The film is modelled by 8 cubic, periodic and stoichiometric cells of 180 atoms, with no surface and no hydrogen of their own. A learned potential cooled each from a melt, at 10 K/ps from 1,900 to 700 K, at no pressure. r²SCAN relaxed the cells to zero pressure, though a cube keeps a shear stress of about 1 GPa, and aged them: it put a vacancy (neutral, and +2) or a proton at each O, or a hydride beside each metal atom, relaxed, undid that and relaxed again, and kept any form that was over 0.04 eV lower with no O–O or metal–metal bond. A wider search can still find lower ones. A sputtered or ALD film isn't made so, and its structure may differ.", "known_errors": "Against PySCF's r²SCAN with all electrons in 11 small molecules, the gradients at In, Ga and Zn were on average 10 to 12% too small with the usual potentials, and 2 to 4% with semicore ones, which free the next s and p shells. With either they were about 4% too small at O, and 3% too large at H. In four cells of amorphous InGaZnO₄, semicore potentials raised In's by 10%, Ga's by 9% and Zn's by 4%. No value here is corrected for that. In five defects' cells with the usual potentials, a cutoff of 600 eV or four k-points moved an element's in r²SCAN by under 1% on average. No larger cell was tried, and no second code has repeated a film.", "lab_check": "Against seven measured couplings of Zn, Ga and O in crystalline oxides and hydroxides, r²SCAN's median miss was 20%, which misses our bar of 15%, LAK's 20% and HSE06's 18%. r²SCAN's were 20 to 26% too small at three Ga, 43% at the one Zn, and up to 17% too large at three O. With semicore potentials, which we tried afterwards, its median miss was 18%. We found none at In or H, or in a film.", "series": "Quadrupole couplings: oxygen vacancies in amorphous In–Ga oxide (In:Ga = 2:1)", "cell": {"name": "cell 7, site 161", "atoms_with_no_defect": "In48 Ga24 O108", "side_Å": 13.21, "film's_density_g/cm³": 6.44}, "charge": "0", "metals_about_the_vacant_site_in_the_perfect_film": "In3", "atoms_within_4_Å_of_the_defect_or_described_below,_by_their_numbers_in_this_cell,_xyz_in_Å": "the vacant site: 0.00 0.00 0.00; In 9: -0.68 0.01 -1.50; In 35: 1.77 -0.78 -0.18; In 38: -0.34 0.49 2.20; O 171: 1.73 0.21 1.88; O 89: -2.06 -0.62 1.72; O 166: -1.25 2.04 -1.43; O 92: -1.07 2.49 1.71; O 167: -2.73 -0.91 -1.48; O 84: 1.87 -1.49 -2.19; O 161: -0.86 -3.13 -0.55; O 172: 1.59 -2.64 1.26; In 43: -2.53 -2.17 0.22; O 146: 3.05 1.15 -0.74; In 26: -0.37 3.43 -0.11; O 138: 0.06 -0.01 -3.45; O 122: -0.16 -1.23 3.66; O 90: 1.95 3.24 0.88", "about_this_form": ["In r²SCAN this form's highest filled level lies 0.3 to 0.7 eV under the conduction edge. "], "nuclei": [{"nucleus": "¹⁷O of atom 171", "is": "the most changed O within 4 Å", "neighbours_(and_how_many_O_each_metal_has)": "In at 2.11 Å (5 O), In at 2.12 Å (6 O), In at 2.29 Å (5 O), In at 2.57 Å (6 O)", "from_the_defect_Å": 2.57, "in_the_perfect_film": "In at 2.10 Å (6 O), In at 2.19 Å (6 O), In at 2.34 Å (6 O), In at 2.38 Å (6 O)", "moved_from_there_Å": 0.21, "in_the_perfect_film_in_r²SCAN": {"C_Q_MHz": -2.96, "η": 0.48}, "C_Q_MHz": {"r²SCAN": -3.4, "LAK": -3.18, "HSE06": -3.67}, "η": {"r²SCAN": 0.51, "LAK": 0.52, "HSE06": 0.5}}, {"nucleus": "¹¹⁵In of atom 9", "is": "a metal with a share of the trapped electrons", "neighbours": "O at 2.09, 2.11 and 2.25 Å; nearest metal In at 2.89 Å", "from_the_defect_Å": 1.64, "in_the_perfect_film": "O at 2.03, 2.05, 2.06 and 2.13 Å; nearest metal Ga at 3.28 Å", "moved_from_there_Å": 0.43, "s_electrons_gained_in_r²SCAN": 0.14, "in_the_perfect_film_in_r²SCAN": {"C_Q_MHz": -165, "η": 0.58}, "C_Q_MHz": {"r²SCAN": -176, "LAK": -192, "HSE06": -193}, "η": {"r²SCAN": 0.93, "LAK": 0.84, "HSE06": 0.88}}, {"nucleus": "¹¹⁵In of atom 35", "is": "a metal with a share of the trapped electrons", "neighbours": "O at 2.11, 2.14, 2.29, 2.37 and 2.38 Å; nearest metal In at 2.89 Å", "from_the_defect_Å": 1.94, "in_the_perfect_film": "O at 2.06, 2.09, 2.14, 2.33, 2.34 and 2.34 Å; nearest metal In at 3.32 Å", "moved_from_there_Å": 0.15, "s_electrons_gained_in_r²SCAN": 0.06, "in_the_perfect_film_in_r²SCAN": {"C_Q_MHz": -316, "η": 0.77}, "C_Q_MHz": {"r²SCAN": 284, "LAK": 288, "HSE06": 300}, "η": {"r²SCAN": 0.6, "LAK": 0.67, "HSE06": 0.61}}], "other_atoms_within_4_Å": {"columns": "the atom (and its neighbours), its distance from the defect in Å, C_Q in MHz in the perfect film in r²SCAN, the same here in r²SCAN, LAK and HSE06, and η here in r²SCAN", "rows": ["In 38 (5 O, was 6 O) 2.28 133 -100 -101 -109 0.89", "O 89 (In3Ga) 2.76 -1.06 -2.38 -2.17 -2.53 0.30", "O 166 (In3) 2.78 5.75 5.94 5.42 6.26 0.37", "O 92 (In3Ga) 3.21 -2.04 2.05 1.86 2.19 0.66", "O 167 (In4) 3.24 -1.57 1.58 1.59 1.58 0.86", "O 84 (In2Ga) 3.25 4.85 4.96 4.52 5.19 0.39", "O 161 (In3) 3.29 3.77 -3.48 -3.21 3.75 0.97", "O 172 (In4) 3.34 2.50 2.55 2.39 2.73 0.55", "In 43 (6 O) 3.34 223 220 218 232 0.64", "O 146 (In3Ga) 3.35 -4.19 -4.06 -3.95 -4.15 0.26", "In 26 (6 O) 3.45 221 200 197 212 0.87", "O 138 (InGa2) 3.45 4.32 4.36 4.00 4.56 0.61", "O 122 (In3Ga) 3.87 -2.78 -2.69 -2.55 -2.82 0.57", "O 90 (In2Ga2) 3.88 -1.18 -1.21 -1.19 -1.21 0.48"]}, "run_times": ["r²SCAN ground state, with core levels and field gradients, in VASP, 2 runs (179 to 180 atoms): 745 to 849 s each on 16 vCPUs (AMD EPYC).", "LAK ground state, with core levels and field gradients, in VASP (179 atoms): 942 s on 16 vCPUs (AMD EPYC).", "HSE06 ground state, with core levels and field gradients, in VASP (179 atoms): 3,460 s on 16 vCPUs (AMD EPYC)."]}